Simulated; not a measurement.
{"formula": "Zr2FeCu", "space_group": "P4/mmm", "property": "magnetocrystalline anisotropy and orbital moments", "method": {"name": "r²SCAN with spin–orbit coupling, in the projected form, by second variation, summed by tetrahedra", "program": "dft", "known_error": "On 20 ferromagnetic metals in our tests, given their measured structures and orders, it had the measured easy direction for 16 and the anisotropy constant within a factor of two for 10, but another order can reverse its sign. r²SCAN has no unique form for spins that can tilt. On 60 random magnets with small cells, in the DFT code but with smearing, older PAW data and coarser k-meshes, the spin–orbit part in its multicollinear form, which we trust less, differed from the projected form's by a median of 21%, and had the other sign for 6. In the projected form, second variation came within 10% of self-consistent runs for 56 of the 58 of those that had both."}, "notes": ["The anisotropy is for 0 K, and includes the dipolar energy. We haven't tested the orbital moments against measurements.", "The remaining notes are on the crystal's structure and ground state.", "r²SCAN puts the magnetic metals Cr, Fe and Co too low in energy beside many of their compounds, so one that has been made can seem unstable, most of all where that element is among its competing phases.", "r²SCAN can give a metal moments that are too large, or that the real one lacks, and can choose the wrong order."], "structure": {"cell": {"a": 3.247, "c": 6.443}, "sites": [["Zr", "2g", 0, 0, 0.2418], ["Fe", "1c", 0.5, 0.5, 0], ["Cu", "1d", 0.5, 0.5, 0.5]], "relaxed_in": "r²SCAN", "starting_structure": "a calculated one from the Alexandria database"}, "values": {"anisotropy_constant_MJ_per_m3": -0.17, "anisotropy_energy_meV_per_magnetic_atom": -0.074, "easy_plane_at_right_angles_to": "c", "direction_is_clear_of_the_k_point_error": true, "orbital_moments_μB": {"spins along c": {"Zr": -0.017, "Fe": 0.042}, "spins along a": {"Zr": -0.014, "Fe": 0.035}}}, "ground_state": {"method": "r²SCAN", "program": "dft", "energy_above_hull_meV_per_atom": 72, "magnetic_order": "antiferromagnetic"}, "notes_on_the_results": {"notes": ["In the calculated order, spins are parallel out to 4.59 Å, and opposed in all of the Fe–Fe pairs at 6.44 Å and in none at 6.49 Å. The real crystal's pattern can be another.", "Spin–orbit coupling is added to the collinear state by second variation. In r²SCAN the spin moments within atomic spheres are Zr ±0.35, Fe ±1.91 μB. The magnetic atoms are taken to be those of Fe.", "The spins lie in the plane at right angles to c. Along c they cost 0.074 meV per magnetic atom more, so K = −0.174 MJ/m³, to within about 0.018 from the k-points and how they are summed.", "In meV per magnetic atom, the energy along a less that along c is made of −0.071 from spin–orbit coupling in second variation with smearing, +0.011 from removing the smearing and −0.014 from the dipolar fields between the atoms (without a sample's shape). Half the change in each element's spin–orbit energy is Zr −0.106, Fe +0.005, Cu +0.032. That splits what two elements cause together equally between them, and would add up to the first part if second order were exact.", "Orbital moments are means over a site's atoms, projected on orthogonalised (Löwdin) atomic orbitals, in second variation, and positive where parallel to the atom's spin.", "The dipolar part is summed over the spin density of the run without spin–orbit coupling. It leaves out each atom's field on itself, taking an atom to be all the points that lie nearest to it. With touching spheres as the atoms, it would be −0.013 meV per magnetic atom, in place of −0.014.", "In its projected form, r²SCAN sees the spin density only along the direction that is being tested, so a tilt of the spins away from that direction has no exchange field.", "The finest k-mesh has 2,304 points. The directions' energies are summed on it by tetrahedra, which have no smearing but converge more slowly with the k-mesh. The density, the spin and orbital moments and the elements' shares have a Gaussian smearing of 0.1 eV. The PAW data and the cutoff, of 561 eV, are the defaults of the DFT code."]}, "run_times": {"this_property": ["r²SCAN single point (8 atoms, 288 k-points, spin-polarised): 24 s on 4 vCPUs (Intel Xeon).", "NumPy and SciPy, dipolar sum over the spin density: 5 s on 4 vCPUs (Intel Xeon).", "r²SCAN single point with force-theorem magnetic anisotropy, continued from the converged state (8 atoms, 288 k-points, 2,304-point k-mesh for the non-self-consistent bands, spin-polarised): 2.9 min on 4 vCPUs (Intel Xeon).", "Together these used 13 vCPU-minutes."]}}